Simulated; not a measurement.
{"formula": "LaPt2SnSb", "space_group": "P4/nmm", "property": "orbital make-up of the electronic states", "method": {"name": "r²SCAN, with Löwdin's projections of the states", "program": "our DFT code", "known_error": "In our tests on 61 crystals, our DFT code and VASP agreed within 0.05 eV on a centre and 1 point on a share nine times in ten, but another choice of orbitals often changes a share by 10 to 60% of itself, and typically moves a centre by 0.1 eV, or by 0.3 for an early metal's d and 0.7 for a metal's p."}, "notes": ["Our DFT code projects the states on free atoms' orbitals, made orthogonal by Löwdin's method, and our own script averages over energy, so counts and shares are approximate.", "A shell's centre is the mean energy of the middle 80% of its filled states, over all its element's atoms, and its marks are the means around their 10% and 90% points. Its count includes its share of the bonds, so a formally empty shell has one too.", "Energies are from the Fermi level, and states are counted down to −12 eV, or −17 for La 5d, Sn 5s, Sn 5p, Sb 5s and Sb 5p. A shell may have gaps between its marks, so its centre is a mean and needn't be a level. Weight in a distant band can pull a mark far out, and the centre too.", "Densities of states are of both spins, and are converged to about 5%, except beside narrow peaks and in dips. Those at the Fermi level are averaged over about 0.1 eV, so beside a steep edge they take in its tail.", "The rest of the states lies in shells that aren't named, such as most elements' outer s, or in no orbital, as between the atoms. Most metals' empty p shells aren't projected on, so their neighbours' counts and shares take in part of that weight.", "The d shell of La is wide enough to take in part of the neighbours' states, so its weight in the filled states and at the Fermi level can be too high.", "The f shell of La is empty in the free atom, so its count is mixed in from other states, and its weight in the filled states and at the Fermi level depends much on the projection.", "These states are calculated without spin–orbit coupling, which would split Pt 5d, Sb 5p and Sn 5p."], "structure": {"origin_choice": 2, "cell": {"a": 4.599, "c": 10.734}, "sites": [["La", "2c", 0.25, 0.25, 0.2373], ["Pt", "2a", 0.75, 0.25, 0], ["Pt", "2c", 0.25, 0.25, 0.6286], ["Sn", "2b", 0.75, 0.25, 0.5], ["Sb", "2c", 0.25, 0.25, 0.8709]], "relaxed_in": "r²SCAN", "starting_structure": "a calculated one from the Open Quantum Materials Database"}, "values": {"filled_shells": {"La 5d": {"electrons_per_atom": 2.1, "centre_eV": -2.54, "lower_mark_eV": -7.6, "upper_mark_eV": -0.4}, "La 4f": {"electrons_per_atom": 0.2, "centre_eV": -1.85, "lower_mark_eV": -5.1, "upper_mark_eV": -0.2}, "Pt 5d": {"electrons_per_atom": 9.1, "centre_eV": -3.68, "lower_mark_eV": -5.4, "upper_mark_eV": -1.8}, "Sn 5s": {"electrons_per_atom": 1.4, "centre_eV": -8.02, "lower_mark_eV": -10.3, "upper_mark_eV": -2.5}, "Sn 5p": {"electrons_per_atom": 2.7, "centre_eV": -3.61, "lower_mark_eV": -7.4, "upper_mark_eV": -0.8}, "Sb 5s": {"electrons_per_atom": 1.5, "centre_eV": -10.39, "lower_mark_eV": -11.3, "upper_mark_eV": -4.3}, "Sb 5p": {"electrons_per_atom": 3.4, "centre_eV": -4.15, "lower_mark_eV": -6.2, "upper_mark_eV": -0.8}}, "states_at_the_fermi_level_per_eV_per_atom": 0.37, "mean_states_per_eV_per_atom_in_ranges_from_the_fermi_level": {"−1.5 to 0 eV": 0.58, "−0.3 to 0 eV": 0.4, "0 to 0.3 eV": 0.33, "0 to 1.5 eV": 0.35}, "shares_at_the_fermi_level_percent": {"La 5d": 27, "Pt 5d": 22, "Sb 5p": 17, "Sn 5p": 12, "La 4f": 6, "Sn 5s": 4, "Sb 5s": 2, "the rest": 9}, "states_at_the_fermi_level_per_eV_per_atom_of_its_element": {"La 5d": 0.5, "La 4f": 0.11, "Pt 5d": 0.21, "Sn 5s": 0.081, "Sn 5p": 0.22, "Sb 5s": 0.036, "Sb 5p": 0.3}}, "ground_state": {"method": "r²SCAN", "program": "our DFT code", "energy_above_hull_meV_per_atom": 33, "magnetic_order": "none"}, "notes_on_the_results": {"notes": ["Within 1.5 eV of the Fermi level the density of states, per eV and atom and averaged over about 0.1 eV, is highest (0.88) at −1.15 eV. It stays above half of that from −1.73 to −0.28 eV, which reaches beyond those 1.5 eV. Within 1.5 eV of the Fermi level it is lowest (0.28) at +1.25 eV."]}, "run_times": {"this_property": ["Our DFT code, r²SCAN single point with density of states (10 atoms, 256 k-points, 1,176-point k-mesh for the density of states): 21 s on 16 vCPUs (AMD EPYC)."]}}